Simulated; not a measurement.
{"formula": "Sb3O4F", "space_group": "Cc", "property": "refractive index and optical absorption", "method": {"name": "r²SCAN+rVV10 by independent particles, moved to HSE06's gap, without excitons, local fields, phonons or spin–orbit coupling", "program": "dft", "known_error": "In our tests on 54 crystals with direct gaps over 1.2 eV, it missed the refractive index measured below the gap by 3% on average, while Abbe numbers were about a quarter too high, and absorption near the edge was often only half the measured."}, "notes": ["Local fields would lower the index and the absorption most for light polarised perpendicular to its layers. In our tests on four layered semiconductors, that index less the one within the layers was 0.2 to 0.6 too high, so a large birefringence may be half the real one, and a small one many times too small or of the wrong sign. If p, d or f levels of Sb form a band edge, spin–orbit coupling mixes them, which can brighten a weak or forbidden transition, though not one that parity forbids.", "The onsets share the error of HSE06's gap. In our tests on 31 oxides and halides of Zn, Cd, Ga, In, Ge, Sn or Sb, HSE06's gap was nearly always narrower than the measured one, by 0.55 eV on average.", "Coordinates of k are in the reciprocal axes of the conventional cell.", "The remaining notes are on the crystal's structure and ground state.", "The gap in r²SCAN+rVV10 is typically 20 to 30% too narrow, by our tests."], "structure": {"cell": {"a": 20.476, "b": 4.852, "c": 5.597, "beta": 102.66}, "sites": [["Sb", "4a", 0, 0.1992, 0], ["Sb", "4a", 0.1517, 0.2501, 0.6806], ["Sb", "4a", 0.3476, 0.2081, 0.7164], ["O", "4a", 0.0593, 0.1232, 0.6554], ["O", "4a", 0.134, 0.413, 0.3501], ["O", "4a", 0.3939, 0.0483, 0.4704], ["O", "4a", 0.4474, 0.4367, 0.7533], ["F", "4a", 0.2833, 0.1128, 0.1009]], "relaxed_in": "r²SCAN+rVV10", "starting_structure": "a calculated one from the Alexandria database"}, "values": {"refractive_index_at_long_wavelengths": 2.08, "electronic_permittivity": 4.32, "refractive_index_at_589_nm": 2.16, "refractive_index_at_589_nm_by_polarisation": {"along b": 2.09, "at 32° from a": 2.14, "at 20° from c": 2.23}, "birefringence_at_long_wavelengths": 0.119, "birefringence_at_589_nm": 0.143, "abbe_number": 19, "onset_of_direct_absorption_at_1_per_μm_eV": 3.75, "onset_above_band_gap_eV": 0.2, "onset_of_direct_absorption_at_10_per_μm_eV": 4.27, "direct_absorption_at_589_nm_per_μm": 0, "efficiency_of_an_ideal_solar_cell_0.5_μm_thick_by_direct_absorption_percent": 0.4}, "ground_state": {"method": "r²SCAN+rVV10", "program": "dft", "energy_above_hull_meV_per_atom": 30, "magnetic_order": "none"}, "notes_on_the_results": {"notes": ["Every transition is moved up by 0.67 eV, which makes the least direct gap 3.75 eV, as in HSE06. The band gap in HSE06 is 3.55 eV, and without phonons nothing is absorbed between the two.", "The transition across r²SCAN+rVV10's least direct gap, at a point near k = (0, 0.11, 0), is weak: its Kane energy 2|p|²/m is 0.27 eV, as a mean over polarisations. The first transition at that point whose mean Kane energy is 1 eV or more lies 0.64 eV higher.", "The polarisations' onsets lie close together: their spread, from where one reaches 1 per μm to where all do, is 0.02 eV.", "Up to 11 eV, the mean ε₂, smoothed by 0.1 eV, has peaks of 5.3 at 5.3 eV and 5.1 at 6.6 eV.", "The remaining notes are on the crystal's structure and ground state.", "Another structure of this formula, one from the Materials Project in space group P2/c, whose strongest bonds, judged by their lengths, form a three-dimensional network, lies 21 meV per atom below the crystal."]}, "run_times": {"this_property": ["HSE06 single point with band energies (16 atoms, 36 k-points, bands at 2 k-points): 22 s on 16 vCPUs (AMD EPYC).", "r²SCAN+rVV10 single point with independent-particle optics (16 atoms, 64 k-points, 131 bands, k·p interpolation between the k-points): 80 s on 4 vCPUs (AMD EPYC).", "r²SCAN+rVV10 single point with independent-particle optics (16 atoms, 64 k-points, 1 k-point for the optics, 28 empty bands): 61 s on 4 vCPUs (AMD EPYC).", "Together these used 15 vCPU-minutes."]}}